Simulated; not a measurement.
{"formula": "SbSe2", "space_group": "C2/m", "property": "point defect", "of": {"defect": "Se vacancy", "site": ["Se", "4i", 0.4119, 0, 0.4441]}, "method": {"name": "r²SCAN+rVV10 supercell at one k-point, searched from several starting structures in PBEsol, corrected for its size, and set against HSE06's band edges", "program": "VASP 6.6.1, with our DFT code for the band edges and the permittivity, and pydefect 0.10.1 for the correction", "known_error": "Seven anion vacancies' levels were 0.6 eV from measured ones on average; formation energies were 0.5 eV off for Schottky and Frenkel pairs, nearly all in halides, and a like calculation of neutral oxygen vacancies was 0.8 eV off."}, "notes": ["The remaining notes are on the crystal's structure and ground state.", "Without spin–orbit coupling, a narrow gap in r²SCAN+rVV10 of a compound of Sb, Te, Hg or Tl can be too wide as well as too narrow."], "caution": "Some of these results are doubtful; see the notes after them.", "values": {"host_band_gap_eV": 1.2, "stable_charges": [0, -2], "further_charges_may_be_stable": true, "transition_levels": [{"charges": "0/-2", "above_valence_band_eV": 0.79, "below_conduction_band_eV": 0.41}], "formation_energy_with_fermi_level_at_valence_band_top_eV": {"0": 0.38, "-2": 1.96}, "formation_energy_with_fermi_level_in_mid_gap_eV": 0.38, "growth_for_these_energies": {"favours_the_defect": "most", "chemical_potentials_from_elements_at_0_K_eV": {"Se": -0.01}, "in_equilibrium_with": ["solid Sb₂Se₃ from the Materials Project"]}, "opposite_growth": {"chemical_potentials_from_elements_at_0_K_eV": {"Se": 0.0}, "in_equilibrium_with": ["elemental Se"], "adds_to_formation_energy_eV": 0.01}}, "structure": {"cell": {"a": 16.319, "b": 4.06, "c": 12.188, "beta": 125.35}, "sites": [["Sb", "4i", 0.1191, 0, 0.4163], ["Sb", "4i", 0.1879, 0, 0.076], ["Se", "4i", 0.1635, 0, 0.8455], ["Se", "4i", 0.2913, 0, 0.6509], ["Se", "4i", 0.4119, 0, 0.4441], ["Se", "4i", 0.4672, 0, 0.0652]], "relaxed_in": "r²SCAN+rVV10", "starting_structure": "a calculated one from the Alexandria database"}, "ground_state": {"method": "r²SCAN+rVV10", "program": "our DFT code", "energy_above_hull_meV_per_atom": 0, "magnetic_order": "none"}, "notes_on_the_results": {"notes": ["Charges from +2 to −2 were calculated, in a supercell of 48 atoms whose images lie 10.2 Å apart. There, at one mean-value k-point, away from Γ, VASP relaxed 16 defect structures with PBEsol, and then, with r²SCAN+rVV10, the best at each charge that the defect held. A relaxation stops, often at its first step in the second functional, once it is predicted to gain under 4 meV more in the first or 8 meV in the second, and that gain is counted. One that runs out of steps may have up to 50 meV left. The size correction (after Kumagai and Oba) uses a static permittivity of 11 to over 200 by axis. Of three sites it is on the one that is lowest at a charge of 0, by 0.77 and 0.83 eV in PBEsol. Its other charges were started only there, and on another site its levels may differ. Of the four sites that Se has, only three were calculated.", "Aligned by the mean electrostatic potential, HSE06's valence-band top lies 0.16 eV below r²SCAN+rVV10's, and its conduction-band bottom 0.18 eV above r²SCAN+rVV10's, whose gap is 0.86 eV with the supercell's settings. These values leave out spin–orbit coupling, which narrows the ground state's gap by 0.04 eV. Unless it is said below, a deep level stays put while those edges move, so its depth changes by that edge's shift.", "The level (0/−2) is where those two charges cross, but the charge −1 may be stable between them, since its hole might trap itself in so polar a crystal, and no distortion that would trap it was calculated. The charge of 0 may not be stable at all, since the state at a charge of −1 may lie lower.", "At a charge of 0, its nearest Se (at first 2.37 Å away) moves about 0.25 Å inwards, and its 2 nearest Sb (at first 2.87 Å away) move by up to 0.1 Å outwards and 0.1 Å inwards. At a charge of −2, its nearest Se (at first 2.37 Å away) moves about 0.4 Å inwards, and its 2 nearest Sb (at first 2.87 Å away) move by 0.2 to 0.5 Å inwards, and two Sb have formed a bond of 3.06 Å.", "These further numbers aren't settled. With a calculated band mass of 0.29 free-electron masses, a hydrogen-like model would bind the hole at a charge of −1 by under 0.01 eV.", "With the Fermi level less than 0.21 eV below the conduction-band bottom its energy is below zero, so it would form until it had pushed the Fermi level back.", "The remaining notes are on the crystal's structure and ground state.", "Learned potentials relaxed some other structures of this formula and put them higher, and DFT didn't calculate them, so one may still be lower."]}, "run_times": {"this_property": ["Our DFT code, r²SCAN single point, 2 runs (12 atoms): 10 s (36 k-points) and 20 s (120 k-points) on 4 vCPUs (AMD EPYC).", "Our DFT code, r²SCAN single point with band energies, 2 runs (12 atoms, 36 k-points): 7 s (bands at 50 k-points) and 14 s (bands at 52 k-points) on 16 vCPUs (AMD EPYC).", "Our DFT code, r²SCAN single point with band energies, 3 runs (12 atoms, 36 k-points): from 14 s to 25 s (both of those: bands at 15 k-points) on 4 vCPUs, summing to 60 s.", "Our DFT code, HSE06 single point with band energies (12 atoms, 54 k-points, bands at 7 k-points): 6.3 min on 16 vCPUs (AMD EPYC).", "Our DFT code, r²SCAN single point with band energies (12 atoms, 81 k-points, bands at 4 k-points): 15 s on 4 vCPUs (AMD EPYC).", "Our DFT code, r²SCAN DFPT Γ-point phonons, permittivity and Born charges with their ground state (12 atoms, 81 k-points, 375-point k-mesh for the density and further k-points of its own for the field's response): 13 s on one H100 GPU.", "Our DFT code, r²SCAN DFPT Γ-point phonons with their ground state (12 atoms, 300 k-points): 8 s on one H100 GPU.", "pydefect, finite-size charge corrections, 12 runs: 3 to 5 s each on 4 vCPUs (AMD EPYC), summing to 43 s.", "Its runs, timed or not, include those on the perfect crystal, and any on an element, but not those behind its hull of competing phases."]}}